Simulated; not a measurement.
{"formula": "LaAlSn2", "space_group": "P4/mmm", "property": "electric field gradients and quadrupole couplings", "method": {"name": "r²SCAN", "program": "dft", "known_error": "In our tests on 74 crystals, 83 quadrupole couplings of various elements lay typically 10% from the measured ones, and within 25% four times in five, though small ones can be far off."}, "notes": ["The gradients are for atoms at rest. Vzz is the tensor's principal value of largest size. A coupling is the size of eQVzz/h, for the isotope's tabulated quadrupole moment Q (Stone, IAEA, INDC(NDS)-0833, 2021).", "Spin–orbit coupling is left out, which can move the gradients at and beside Sn. In our tests it moved some heavy elements' by next to nothing, and Bi's in Bi₂Se₃ by over half."], "caution": "Some of these results are doubtful; see the notes after them.", "values": {"sites": {"La": {"Vzz_1e21_V_per_m2": 0.45, "asymmetry": 0.0, "isotope": "139La", "quadrupole_coupling_size_MHz": 2.27, "highest_NQR_line_MHz": 0.486}, "Al": {"Vzz_1e21_V_per_m2": 1.93, "asymmetry": 0.0, "Vzz_axis": "along c", "isotope": "27Al", "quadrupole_coupling_size_MHz": 6.86, "highest_NQR_line_MHz": 2.06}, "Sn": {"Vzz_1e21_V_per_m2": 16.7, "asymmetry": 0.57}}}, "structure": {"cell": {"a": 4.687, "c": 4.7}, "sites": [["La", "1a", 0, 0, 0], ["Al", "1c", 0.5, 0.5, 0], ["Sn", "2e", 0, 0.5, 0.5]], "relaxed_in": "r²SCAN", "starting_structure": "a calculated one from the Alexandria database"}, "ground_state": {"method": "r²SCAN", "program": "dft", "energy_above_hull_meV_per_atom": 77, "magnetic_order": "none"}, "notes_on_the_results": {"notes": ["By Löwdin's projections, Al's p orbital along the axis of Vzz holds 0.54 electrons, and the two across it 0.66 each on average. These counts move charge from anions to cations, so they compare only between sites with like neighbours, and to about 0.03 electron. In our tests an imbalance of under 0.2 electron followed the gradient poorly.", "At La and Sn, a coarser mesh of k-points may change the gradient by up to a quarter, or by 0.04 × 10²¹ V/m² where it is small."]}, "run_times": {"this_property": ["r²SCAN single point with electric field gradients (4 atoms, 9,826 k-points): 16 s on 16 vCPUs (AMD EPYC).", "r²SCAN single point with electric field gradients (4 atoms, 3,920 k-points): 26 s on 4 vCPUs (AMD EPYC).", "r²SCAN single point (4 atoms, 2,016 k-points): 19 s on 4 vCPUs (AMD EPYC).", "Together these used 7.3 vCPU-minutes."]}}